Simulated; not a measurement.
{"formula": "PaC2", "space_group": "I4/mmm", "property": "plasma frequency and Fermi velocity", "method": {"name": "r²SCAN", "program": "The DFT code and BoltzTraP2 26.3.1", "known_error": "In our tests on 28 metals, its plasma frequencies missed the measured ones by 13% in the median and were mostly too high, most of all in the magnets Fe and FeSn, at 1.7 and 2.6 times the measured."}, "notes": ["BoltzTraP2 interpolated the bands from 2730 irreducible k-points. The sums over the Fermi surface are at 300 K, without spin–orbit coupling. The plasma frequency is Drude's, unscreened. All electrons are taken to have one mean free path λ, which isn't calculated. Correlations that make electrons heavier are left out.", "In reality an actinide's 5f bands are much changed by spin–orbit coupling and by correlation, which are left out, so these figures are only a rough guide wherever those bands reach the Fermi level.", "The remaining notes are on the crystal's structure and ground state.", "A real form can lie above another if it is made at high pressure or temperature. DFT can also misrank two forms, as r²SCAN puts rutile above anatase, and hcp Co above bcc.", "Few compounds of Pa have been made, so a missing competing phase is likelier than usual.", "DFT can miss strong correlation in the 5f bands of protactinium, so the real states at the Fermi level may be quite different."], "caution": "The crystal's structure or ground state is in some doubt; see the notes after the results.", "structure": {"cell": {"a": 3.623, "c": 6.096}, "sites": [["Pa", "2a", 0, 0, 0], ["C", "4e", 0, 0, 0.3884]], "relaxed_in": "r²SCAN", "starting_structure": "a calculated one from the Materials Project"}, "values": {"plasma_frequency_eV": 5.46, "rms_fermi_velocity_1e5_m_per_s": 4.39, "resistivity_times_mean_free_path_1e-16_ohm_m2": 8.01, "lowest_plasma_frequency_eV": 4.49, "highest_plasma_frequency_eV": 7.01, "resistivity_times_mean_free_path_along_best_axis_1e-16_ohm_m2": 5.46, "resistivity_times_mean_free_path_along_worst_axis_1e-16_ohm_m2": 10.4}, "ground_state": {"method": "r²SCAN", "program": "dft", "energy_above_hull_meV_per_atom": 17, "magnetic_order": "none"}, "notes_on_the_results": {"notes": ["The plasma frequency is 4.49 eV in the ab plane and 7.01 along c, with a root mean square of 5.46. On their own k-mesh, these sums have 0.79 states per eV and atom at the Fermi level.", "The resistivity times λ is 10.4 × 10⁻¹⁶ Ω m² in the ab plane and 5.46 along c, with a harmonic mean of 8.01.", "The remaining notes are on the crystal's structure and ground state.", "The crystal lies 17 meV per atom above another structure of this formula, one built by analogy with a form of ThC₂, in space group C2/c."]}, "run_times": {"this_property": ["r²SCAN single point with band energies, 6 runs (3 atoms, 1,152 k-points): from 6 s (bands at 183 k-points) to 15 s (bands at 1,183 k-points) on 4 vCPUs (AMD EPYC), summing to 51 s.", "r²SCAN single point with band energies (3 atoms, 1,152 k-points, bands at 2,730 k-points): 9 s on 16 vCPUs (AMD EPYC).", "BoltzTraP2, band interpolation and Boltzmann transport, 4 runs (3 atoms, 4 bands): from 9 s (183 irreducible k-points) to 74 s (2,730 irreducible k-points) on 4 vCPUs (AMD EPYC), summing to 1.8 min.", "Together these used 13 vCPU-minutes."]}}